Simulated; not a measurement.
{"subject": "A step of wet etching: the Ge–Ge bond of Ge(GeH₃)F₂–GeH₃, attacked in water by HF₂⁻, with 3 further water molecules", "context": "The cluster is a free molecule that stands for one site of germanium, with no lattice to hold it. The etchant is met in buffered and dilute HF. Clusters and etchants are crossed systematically, so this needn't be a workable etch, and one step's rate isn't a film's etch rate.", "cluster_smiles": "[F][Ge:1]([F])([GeH3])[GeH3:2]", "etchant_smiles": "[F-:3].F", "numbered_atoms": "1 is the centre, 2 leaves it, and 3 or an atom like it attacks. Protons on N, O, S and halogens are free to move, so the names are of the starting forms.", "total_charge": -1, "method": {"search": "A learned potential (OrbMol-v2), with a correction for the solvent that we fitted to DFT, searched at random for the complexes, intermediates and saddles, with protons passing directly or by way of the other molecules. It kept only paths on which the named etchant breaks the named bond, though a water may bind the centre too, and which leave the cluster's other bonds whole. So an attack by another of the molecules, on another bond or on a capping group may be faster. Most of that search ran on a quicker network that we taught to copy the potential, which then refined the lowest. All structures are closed shells, so no path by way of radicals, or of the solid's own electrons and holes, was searched.", "structures_and_vibrations": "B3LYP-D4 in PySCF, in a C-PCM continuum of water with SMD's radii (but at least 2 Å for metals), then converged the lowest candidates, followed each saddle downhill to both its ends by relaxations in short steps, and gave the vibrations, by differences of its forces. Its basis is def2-SVP on H to F, and def2-TZVP on heavier atoms without the main groups' f functions, with diffuse functions on N, chalcogens and halogens. Every structure, vibration and energy here is from DFT or beyond. ", "energies": "Final energies are single points by PySCF, in the def2-TZVPD basis with density fitting, in SMD's continuum of water at 25 °C, with SMD18's radii for Br and I and at least 2 Å for each metal. Elements past Kr have def2's scalar-relativistic core potentials, and there is no other relativity, no spin–orbit coupling and no counterpoise correction. The second continuum is C-PCM, with 1.2 times the van der Waals radii (1.32 Å for H, and at least 2.4 Å for metals) and no surface tensions. The values in a vacuum are on the same structures. There most ions with two or more negative charges don't bind their last electrons, which only the basis holds in. CCSD(T) is a composite estimate of its basis limit in a vacuum, with ωB97M-V's solvation energy added: Hartree–Fock in quadruple zeta, MP2's correlation extrapolated from triple and quadruple zeta (both by PySCF), and Psi4's DLPNO-CCSD(T) less its local MP2 in triple zeta, with its normal cut-offs, but for a tight one on pairs and looser ones on triples. The bases are jun-cc-pV(n+d)Z for H, B to F and Al to Cl, cc-pwCVnZ for the d block, and aug-cc-pwCVnZ less its highest diffuse shell for the heavier p block, with core potentials from Cu on. The d block's outer cores and the heavier p block's d shells are correlated, and other cores are frozen. On 14 small reactions of ours, the local approximation was 0.014 eV (0.6% of their mean size) from canonical CCSD(T) on average, and at most 0.04 eV (3%), and bound every complex a little too weakly.", "charges_and_bond_orders": "Charges, Wiberg's bond orders (both in intrinsic atomic orbitals) and frontier levels are ωB97M-V's in SMD. Atoms are numbered by their lines in that point's own structure, and angles are in degrees.", "free_energies": "A free energy adds to each method's energy the zero-point and thermal terms of a rigid rotor and harmonic oscillator, with Grimme's free-rotor entropy for soft modes, at 1 mol/L. Each state is the lowest arrangement that was found for it, with no symmetry number or entropy of conformers, so values are for one bond. Changes of conformer and of hydrogen bonds, the moves of protons away from an intermediate's centre or within the reactants' and products' complexes, and a metal's uptake of water are all taken to be fast.", "barriers_and_rates": "The barrier is the largest rise in free energy along the path, from the separate reactants, their complex, or any intermediate that is reached before that rise's top. B3LYP-D4, with estimated thermal terms, judges which minima off the path are so reached. But where such a minimum seemed deep enough to raise the barrier, and its way in lay within about 30 kJ/mol of that top, ωB97M-V at 25 °C settles it for all methods. Every method's barrier is along the path that is lowest by ωB97M-V, which needn't be its own lowest. Rates are Eyring's, with no tunnelling or recrossing. The continuum is that of pure water at 25 °C at every temperature, which is a rough stand-in for a hot or concentrated bath, and its own entropy is counted in the energy. Bringing molecules together costs a gas's entropy here, so a barrier from the separate reactants probably grows too fast with temperature, by roughly 15 kJ/mol in 100 K, and these rates give no reliable activation energy."}, "known_errors": "These calculations missed their check against measurements, in every method. On 31 measured rates of molecules in water, ωB97M-V's barriers are 13 kJ/mol (17%) off on average, which is over a hundredfold in rate. It orders 49 of 53 clearly different pairs of molecules' rates rightly, but its differences are about as far off as the measured ones are large. Against 19 etch rates of Si, Ge and their compounds, each taken as one site's barrier, it's 27 kJ/mol (30%) off, and orders only 16 of 21 clear pairs rightly, so it doesn't predict selectivities. Its 22 activation energies are 30 kJ/mol (51%) too low on average. No molecule tested an oxidation, fluoride's attack on Si, or any bond of Si or Ge but Si–O, and nothing tested HfO₂, ZrO₂, a low-k film or any III–V compound but AlN. For bonds of Ge, ωB97M-V rightly makes SiGe slower than Si in TMAH, but with a barrier 40 kJ/mol (46%) too high. That of Ge in H₂O₂ is 57 (83%) too high, which wrongly makes it slower than Si there, though it really etches far faster. In our own tests, three new searches in place of the one, with an earlier and less thorough way of following them up, moved 102 barriers by 4 kJ/mol (6%) on average, 13 of them by over 10, and by at most 26. Converging and vibrating the structures again in a triple-zeta basis on every atom moved 21 smaller cases' barriers by 1.2 kJ/mol (1.4%) on average, and by at most 4. The forces leave out the grid's response. Adding it, on a finer grid, moved 34 structures' free energies by 0.3 kJ/mol on average (0.4% of a typical barrier), and by at most 3.", "separate_reactants": {"about": "The zero of every level is the cluster alone at 1 mol/L, and the etchant together with its waters at 1 mol/L, each in the continuum. The etchant's waters are arranged as in a further search, for forms with fewer hydrogen bonds, whose softer vibrations lower the free energy. ", "cluster": {"centre": "Ge2", "centre's_charge": 1.03, "centre's_neighbours": [{"atoms": "Ge2–Ge5", "group": "GeH₃, which leaves", "length_ang": 2.455, "bond_order": 0.93, "charge": 0.29}, {"atoms": "Ge2–F1", "group": "F", "length_ang": 1.807, "bond_order": 0.6, "charge": -0.6, "hydrogen_bonds_accepted": 0, "angle_from_the_leaving_atom": 106}, {"atoms": "Ge2–F3", "group": "F", "length_ang": 1.807, "bond_order": 0.6, "charge": -0.6, "hydrogen_bonds_accepted": 0, "angle_from_the_leaving_atom": 107}, {"atoms": "Ge2–Ge4", "group": "GeH₃", "length_ang": 2.455, "bond_order": 0.93, "charge": 0.29, "angle_from_the_leaving_atom": 129}], "highest_filled_eV": -9.364, "lowest_empty_eV": 0.844}, "etchant_with_its_waters": {"molecules": "HF₂⁻ + 3 H₂O", "highest_filled_eV": -11.33, "imaginary_modes_counted_as_real_per_cm": ["52i"]}}, "mechanism": "associative: the centre takes a new group, and the bond breaks afterwards", "lowest_path_found": [{"point": "the reactants' complex", "molecules": "Ge₃H₆F₂ + HF₂⁻ + 3 H₂O", "free_energy_at_25_C_kJ_per_mol": {"ωB97M-V": 25.7, "PBE0-D3(BJ)": 31.7, "r²SCAN-D4": 23.1, "LC-ωPBE-D3(BJ)": 34.0, "ωB97M-V in C-PCM": 22.5}, "energy_without_thermal_terms_by_ωB97M-V_kJ_per_mol": -46.9, "centre": "Ge2", "centre's_charge": 1.0, "centre's_neighbours": [{"atoms": "Ge2–Ge5", "group": "GeH₃, which leaves", "length_ang": 2.447, "bond_order": 0.93, "charge": 0.29}, {"atoms": "Ge2–F1", "group": "F", "length_ang": 1.838, "bond_order": 0.55, "charge": -0.63, "hydrogen_bonds_accepted": 0, "angle_from_the_leaving_atom": 102}, {"atoms": "Ge2–F3", "group": "F", "length_ang": 1.818, "bond_order": 0.58, "charge": -0.58, "hydrogen_bonds_accepted": 1, "angle_from_the_leaving_atom": 109}, {"atoms": "Ge2–Ge4", "group": "GeH₃", "length_ang": 2.446, "bond_order": 0.93, "charge": 0.3, "angle_from_the_leaving_atom": 133}], "imaginary_modes_counted_as_real_per_cm": ["24i"]}, {"point": "held point 1", "what": "No lower saddle was found for this part, in which Ge2–F6 forms and H17 moves from F6 to F7. In its place this is the structure relaxed with Ge2–F6 held apart, from which DFT falls to the bonded side when it's let go.", "force_left_on_that_bond_eV_per_ang": 0.08, "free_energy_at_25_C_kJ_per_mol": {"ωB97M-V": 46.7, "PBE0-D3(BJ)": 46.6, "r²SCAN-D4": 42.4, "LC-ωPBE-D3(BJ)": 50.2, "ωB97M-V in C-PCM": 46.8}, "energy_without_thermal_terms_by_ωB97M-V_kJ_per_mol": -24.9, "centre": "Ge2", "centre's_charge": 0.99, "centre's_neighbours": [{"atoms": "Ge2–Ge5", "group": "GeH₃, which leaves", "length_ang": 2.458, "bond_order": 0.93, "charge": 0.3}, {"atoms": "Ge2–F1", "group": "F", "length_ang": 1.82, "bond_order": 0.58, "charge": -0.58, "hydrogen_bonds_accepted": 1, "angle_from_the_leaving_atom": 105}, {"atoms": "Ge2–F3", "group": "F", "length_ang": 1.815, "bond_order": 0.59, "charge": -0.57, "hydrogen_bonds_accepted": 1, "angle_from_the_leaving_atom": 110}, {"atoms": "Ge2–Ge4", "group": "GeH₃", "length_ang": 2.455, "bond_order": 0.93, "charge": 0.31, "angle_from_the_leaving_atom": 129}, {"atoms": "Ge2–F6", "group": "FH", "length_ang": 3.367, "bond_order": 0, "charge": -0.64, "hydrogen_bonds_accepted": 0, "angle_from_the_leaving_atom": 68}]}, {"point": "intermediate 1", "what": "an adduct", "molecules": "Ge₃H₆F₃⁻ + HF + 3 H₂O", "free_energy_at_25_C_kJ_per_mol": {"ωB97M-V": 25.2, "PBE0-D3(BJ)": 28.6, "r²SCAN-D4": 16.2, "LC-ωPBE-D3(BJ)": 31.6, "ωB97M-V in C-PCM": 17.3}, "energy_without_thermal_terms_by_ωB97M-V_kJ_per_mol": -52.2, "centre": "Ge2", "centre's_charge": 1.02, "centre's_neighbours": [{"atoms": "Ge2–Ge5", "group": "GeH₃, which leaves", "length_ang": 2.447, "bond_order": 0.93, "charge": 0.25}, {"atoms": "Ge2–F1", "group": "F", "length_ang": 1.974, "bond_order": 0.39, "charge": -0.65, "hydrogen_bonds_accepted": 1, "angle_from_the_leaving_atom": 91}, {"atoms": "Ge2–F3", "group": "F", "length_ang": 1.961, "bond_order": 0.4, "charge": -0.65, "hydrogen_bonds_accepted": 1, "angle_from_the_leaving_atom": 92}, {"atoms": "Ge2–Ge4", "group": "GeH₃", "length_ang": 2.441, "bond_order": 0.94, "charge": 0.28, "angle_from_the_leaving_atom": 133}, {"atoms": "Ge2–F7", "group": "F", "length_ang": 1.837, "bond_order": 0.55, "charge": -0.57, "hydrogen_bonds_accepted": 1, "angle_from_the_leaving_atom": 116}]}, {"point": "saddle 1", "what": "Between the two ends of its descents, Ge2–F7 forms, Ge2–Ge5 breaks and H17 moves from F7 to O10.", "unstable_mode_per_cm": "29i", "that_mode_mostly_changes": ["Ge2–Ge5", "Ge2–F7"], "free_energy_at_25_C_kJ_per_mol": {"ωB97M-V": 137.6, "PBE0-D3(BJ)": 145.4, "r²SCAN-D4": 132.0, "LC-ωPBE-D3(BJ)": 161.4, "ωB97M-V in C-PCM": 126.1}, "energy_without_thermal_terms_by_ωB97M-V_kJ_per_mol": 71.0, "centre": "Ge2", "centre's_charge": 1.44, "centre's_neighbours": [{"atoms": "Ge2–Ge5", "group": "GeH₃, which leaves", "length_ang": 3.748, "bond_order": 0.06, "charge": -0.38}, {"atoms": "Ge2–F1", "group": "F", "length_ang": 1.783, "bond_order": 0.62, "charge": -0.59, "hydrogen_bonds_accepted": 0, "angle_from_the_leaving_atom": 172}, {"atoms": "Ge2–F3", "group": "F", "length_ang": 1.791, "bond_order": 0.6, "charge": -0.59, "hydrogen_bonds_accepted": 0, "angle_from_the_leaving_atom": 85}, {"atoms": "Ge2–Ge4", "group": "GeH₃", "length_ang": 2.456, "bond_order": 0.89, "charge": 0.36, "angle_from_the_leaving_atom": 71}, {"atoms": "Ge2–F6", "group": "F", "length_ang": 1.769, "bond_order": 0.63, "charge": -0.57, "hydrogen_bonds_accepted": 0, "angle_from_the_leaving_atom": 74}, {"atoms": "Ge2–F7", "group": "FH", "length_ang": 2.711, "bond_order": 0.08, "charge": -0.58, "hydrogen_bonds_accepted": 0, "angle_from_the_leaving_atom": 94}], "other_changing_bonds": [{"atoms": "F7–H17", "length_ang": 1.051, "bond_order": 0.51}, {"atoms": "O10–H17", "length_ang": 1.338, "bond_order": 0.32}]}, {"point": "intermediate 2", "what": "an intermediate with the bond broken and a new group on the centre", "molecules": "Ge₂H₃F₄⁻ + GeH₃⁻ + H₃O⁺ + 2 H₂O", "free_energy_at_25_C_kJ_per_mol": {"ωB97M-V": 124.7, "PBE0-D3(BJ)": 127.1, "r²SCAN-D4": 110.0, "LC-ωPBE-D3(BJ)": 146.5, "ωB97M-V in C-PCM": 123.2}, "energy_without_thermal_terms_by_ωB97M-V_kJ_per_mol": 45.4, "centre": "Ge2", "centre's_charge": 1.49, "centre's_neighbours": [{"atoms": "Ge2–Ge5", "group": "GeH₃, which leaves", "length_ang": 5.828, "bond_order": 0, "charge": -0.38}, {"atoms": "Ge2–F1", "group": "F", "length_ang": 1.861, "bond_order": 0.5, "charge": -0.65, "hydrogen_bonds_accepted": 0, "angle_from_the_leaving_atom": 101}, {"atoms": "Ge2–F3", "group": "F", "length_ang": 1.787, "bond_order": 0.61, "charge": -0.59, "hydrogen_bonds_accepted": 0, "angle_from_the_leaving_atom": 169}, {"atoms": "Ge2–Ge4", "group": "GeH₃", "length_ang": 2.442, "bond_order": 0.9, "charge": 0.28, "angle_from_the_leaving_atom": 48}, {"atoms": "Ge2–F6", "group": "F", "length_ang": 1.949, "bond_order": 0.4, "charge": -0.62, "hydrogen_bonds_accepted": 1, "angle_from_the_leaving_atom": 85}, {"atoms": "Ge2–F7", "group": "F", "length_ang": 1.806, "bond_order": 0.57, "charge": -0.57, "hydrogen_bonds_accepted": 1, "angle_from_the_leaving_atom": 77}]}, {"point": "saddle 2", "what": "Between the two ends of its descents, H19 moves from O8 to O10 and H22 moves from O10 to Ge5.", "unstable_mode_per_cm": "128i", "that_mode_mostly_changes": ["O8–H19", "Ge5–H22", "O10–H19"], "free_energy_at_25_C_kJ_per_mol": {"ωB97M-V": 126.7, "PBE0-D3(BJ)": 127.2, "r²SCAN-D4": 107.7, "LC-ωPBE-D3(BJ)": 144.4, "ωB97M-V in C-PCM": 123.2}, "energy_without_thermal_terms_by_ωB97M-V_kJ_per_mol": 53.9, "centre": "Ge2", "centre's_charge": 1.49, "centre's_neighbours": [{"atoms": "Ge2–Ge5", "group": "GeH₃, which leaves", "length_ang": 5.756, "bond_order": 0, "charge": -0.29}, {"atoms": "Ge2–F1", "group": "F", "length_ang": 1.79, "bond_order": 0.6, "charge": -0.59, "hydrogen_bonds_accepted": 0, "angle_from_the_leaving_atom": 171}, {"atoms": "Ge2–F3", "group": "F", "length_ang": 1.807, "bond_order": 0.57, "charge": -0.57, "hydrogen_bonds_accepted": 1, "angle_from_the_leaving_atom": 76}, {"atoms": "Ge2–Ge4", "group": "GeH₃", "length_ang": 2.439, "bond_order": 0.9, "charge": 0.27, "angle_from_the_leaving_atom": 49}, {"atoms": "Ge2–F6", "group": "F", "length_ang": 1.869, "bond_order": 0.49, "charge": -0.66, "hydrogen_bonds_accepted": 0, "angle_from_the_leaving_atom": 100}, {"atoms": "Ge2–F7", "group": "F", "length_ang": 1.918, "bond_order": 0.43, "charge": -0.63, "hydrogen_bonds_accepted": 1, "angle_from_the_leaving_atom": 86}], "other_changing_bonds": [{"atoms": "Ge5–H22", "length_ang": 2.091, "bond_order": 0.3}, {"atoms": "O8–H19", "length_ang": 1.359, "bond_order": 0.3}, {"atoms": "O10–H19", "length_ang": 1.101, "bond_order": 0.54}, {"atoms": "O10–H22", "length_ang": 1.075, "bond_order": 0.58}]}, {"point": "the products' complex", "molecules": "Ge₂H₃F₄⁻ + GeH₄ + 3 H₂O", "free_energy_at_25_C_kJ_per_mol": {"ωB97M-V": -2.8, "PBE0-D3(BJ)": 18.5, "r²SCAN-D4": -2.9, "LC-ωPBE-D3(BJ)": 7.1, "ωB97M-V in C-PCM": -10.3}, "energy_without_thermal_terms_by_ωB97M-V_kJ_per_mol": -69.9, "centre": "Ge2", "centre's_charge": 1.49, "centre's_neighbours": [{"atoms": "Ge2–Ge5", "group": "GeH₄, which leaves", "length_ang": 4.137, "bond_order": 0, "charge": 0.39}, {"atoms": "Ge2–F1", "group": "F", "length_ang": 1.803, "bond_order": 0.57, "charge": -0.57, "hydrogen_bonds_accepted": 1}, {"atoms": "Ge2–F3", "group": "F", "length_ang": 1.792, "bond_order": 0.6, "charge": -0.59, "hydrogen_bonds_accepted": 0}, {"atoms": "Ge2–Ge4", "group": "GeH₃", "length_ang": 2.442, "bond_order": 0.9, "charge": 0.27}, {"atoms": "Ge2–F6", "group": "F", "length_ang": 1.866, "bond_order": 0.49, "charge": -0.66, "hydrogen_bonds_accepted": 0}, {"atoms": "Ge2–F7", "group": "F", "length_ang": 1.917, "bond_order": 0.43, "charge": -0.63, "hydrogen_bonds_accepted": 1}]}], "barrier": {"at_25_C_kJ_per_mol": {"ωB97M-V": 137.6, "PBE0-D3(BJ)": 145.4, "r²SCAN-D4": 132.0, "LC-ωPBE-D3(BJ)": 161.4, "ωB97M-V in C-PCM": 126.1}, "range_over_the_methods_kJ_per_mol": 35.3, "that_range_as_percent_of_ωB97M-V's_barrier": 26, "by_ωB97M-V_it_runs": "from the separate reactants to saddle 1", "its_parts_by_ωB97M-V_kJ_per_mol": {"energy_in_a_vacuum": 28.2, "the_continuum": 42.7, "zero_point_energy": 3.8, "thermal_enthalpy": -4.0, "minus_T_times_entropy": 66.8}, "the_same_rise_by_the_structures'_B3LYP-D4_kJ_per_mol": 168.9}, "rates": [{"celsius": 25, "barrier_by_ωB97M-V_kJ_per_mol": 137.6, "log10_of_the_rate_per_second_with_1_mol_per_L_of_etchant": {"ωB97M-V": -11.3, "PBE0-D3(BJ)": -12.7, "r²SCAN-D4": -10.3, "LC-ωPBE-D3(BJ)": -15.5, "ωB97M-V in C-PCM": -9.3}, "log10_of_the_dilute_rate_constant_from_the_separate_reactants_by_ωB97M-V_L_per_mol_s": -11.3}, {"celsius": 80, "barrier_by_ωB97M-V_kJ_per_mol": 149.3, "log10_of_the_rate_per_second_with_1_mol_per_L_of_etchant": {"ωB97M-V": -9.2, "PBE0-D3(BJ)": -10.4, "r²SCAN-D4": -8.4, "LC-ωPBE-D3(BJ)": -12.7, "ωB97M-V in C-PCM": -7.5}}], "another_path": {"mechanism": "associative: the centre takes a new group, and the bond breaks afterwards", "points": ["the reactants' complex", "held point 1", "intermediate 1", {"point": "saddle 3", "what": "Between the two ends of its descents, Ge2–O9 forms and Ge2–Ge5 breaks.", "unstable_mode_per_cm": "42i", "that_mode_mostly_changes": ["Ge2–Ge5"], "free_energy_at_25_C_kJ_per_mol": {"ωB97M-V": 142.2, "PBE0-D3(BJ)": 151.1, "r²SCAN-D4": 136.4, "LC-ωPBE-D3(BJ)": 167.4, "ωB97M-V in C-PCM": 131.9}, "energy_without_thermal_terms_by_ωB97M-V_kJ_per_mol": 69.1, "centre": "Ge2", "centre's_charge": 1.42, "centre's_neighbours": [{"atoms": "Ge2–Ge5", "group": "GeH₃, which leaves", "length_ang": 3.638, "bond_order": 0.08, "charge": -0.41}, {"atoms": "Ge2–F1", "group": "F", "length_ang": 1.804, "bond_order": 0.58, "charge": -0.6, "hydrogen_bonds_accepted": 0, "angle_from_the_leaving_atom": 83}, {"atoms": "Ge2–F3", "group": "F", "length_ang": 1.775, "bond_order": 0.62, "charge": -0.57, "hydrogen_bonds_accepted": 0, "angle_from_the_leaving_atom": 74}, {"atoms": "Ge2–Ge4", "group": "GeH₃", "length_ang": 2.45, "bond_order": 0.9, "charge": 0.34, "angle_from_the_leaving_atom": 75}, {"atoms": "Ge2–F6", "group": "F", "length_ang": 1.789, "bond_order": 0.6, "charge": -0.59, "hydrogen_bonds_accepted": 0, "angle_from_the_leaving_atom": 172}, {"atoms": "Ge2–O9", "group": "OH₂", "length_ang": 2.554, "bond_order": 0.15, "charge": -0.72, "hydrogen_bonds_accepted": 1, "angle_from_the_leaving_atom": 99}]}, {"point": "intermediate 3", "what": "an intermediate with the bond broken and a new group on the centre", "molecules": "Ge₂H₅OF₃ + GeH₃⁻ + HF + 2 H₂O", "free_energy_at_25_C_kJ_per_mol": {"ωB97M-V": 135.4, "PBE0-D3(BJ)": 141.8, "r²SCAN-D4": 126.4, "LC-ωPBE-D3(BJ)": 157.0, "ωB97M-V in C-PCM": 123.4}, "energy_without_thermal_terms_by_ωB97M-V_kJ_per_mol": 62.1, "centre": "Ge2", "centre's_charge": 1.46, "centre's_neighbours": [{"atoms": "Ge2–Ge5", "group": "GeH₃, which leaves", "length_ang": 4.443, "bond_order": 0, "charge": -0.38}, {"atoms": "Ge2–F1", "group": "F", "length_ang": 1.846, "bond_order": 0.53, "charge": -0.64, "hydrogen_bonds_accepted": 0, "angle_from_the_leaving_atom": 101}, {"atoms": "Ge2–F3", "group": "F", "length_ang": 1.785, "bond_order": 0.61, "charge": -0.59, "hydrogen_bonds_accepted": 0, "angle_from_the_leaving_atom": 64}, {"atoms": "Ge2–Ge4", "group": "GeH₃", "length_ang": 2.444, "bond_order": 0.9, "charge": 0.29, "angle_from_the_leaving_atom": 64}, {"atoms": "Ge2–F6", "group": "F", "length_ang": 1.787, "bond_order": 0.6, "charge": -0.59, "hydrogen_bonds_accepted": 0, "angle_from_the_leaving_atom": 167}, {"atoms": "Ge2–O8", "group": "OH₂", "length_ang": 2.124, "bond_order": 0.34, "charge": -0.72, "hydrogen_bonds_accepted": 0, "angle_from_the_leaving_atom": 85}]}, {"point": "saddle 4", "what": "Between the two ends of its descents, H17 moves from F7 to O10 and H23 moves from O10 to Ge5.", "unstable_mode_per_cm": "1290i", "that_mode_mostly_changes": ["O10–H23", "Ge5–H23"], "free_energy_at_25_C_kJ_per_mol": {"ωB97M-V": 139.3, "PBE0-D3(BJ)": 138.5, "r²SCAN-D4": 116.3, "LC-ωPBE-D3(BJ)": 151.3, "ωB97M-V in C-PCM": 124.0}, "energy_without_thermal_terms_by_ωB97M-V_kJ_per_mol": 82.3, "centre": "Ge2", "centre's_charge": 1.46, "centre's_neighbours": [{"atoms": "Ge2–Ge5", "group": "GeH₃, which leaves", "length_ang": 4.43, "bond_order": 0, "charge": -0.16}, {"atoms": "Ge2–F1", "group": "F", "length_ang": 1.847, "bond_order": 0.52, "charge": -0.64, "hydrogen_bonds_accepted": 0, "angle_from_the_leaving_atom": 104}, {"atoms": "Ge2–F3", "group": "F", "length_ang": 1.786, "bond_order": 0.6, "charge": -0.59, "hydrogen_bonds_accepted": 0, "angle_from_the_leaving_atom": 63}, {"atoms": "Ge2–Ge4", "group": "GeH₃", "length_ang": 2.446, "bond_order": 0.9, "charge": 0.29, "angle_from_the_leaving_atom": 65}, {"atoms": "Ge2–F6", "group": "F", "length_ang": 1.788, "bond_order": 0.6, "charge": -0.59, "hydrogen_bonds_accepted": 0, "angle_from_the_leaving_atom": 163}, {"atoms": "Ge2–O8", "group": "OH₂", "length_ang": 2.116, "bond_order": 0.34, "charge": -0.72, "hydrogen_bonds_accepted": 0, "angle_from_the_leaving_atom": 81}], "other_changing_bonds": [{"atoms": "Ge5–H23", "length_ang": 1.883, "bond_order": 0.52}, {"atoms": "F7–H17", "length_ang": 1.137, "bond_order": 0.41}, {"atoms": "O10–H17", "length_ang": 1.218, "bond_order": 0.42}, {"atoms": "O10–H23", "length_ang": 1.218, "bond_order": 0.41}], "other_imaginary_modes_counted_as_real_per_cm": ["24i", "12i"]}, "the products' complex"], "barrier_at_25_C_kJ_per_mol": {"ωB97M-V": 142.2, "PBE0-D3(BJ)": 151.1, "r²SCAN-D4": 136.4, "LC-ωPBE-D3(BJ)": 167.4, "ωB97M-V in C-PCM": 131.9}}, "net_reaction": {"about": "That bond's reaction with the neutral reagent, between separate molecules in the continuum with no explicit water, each at 1 mol/L but for water, which is pure. Against eight measured equilibria, ωB97M-V's net reactions are 28 kJ/mol (109%) too favourable for the four in which HF replaces a borate's OH, and 6 (47%) off on average for the rest. Against the NBS tables (Wagman et al., J. Phys. Chem. Ref. Data 11, Suppl. 2, 1982), ωB97M-V in SMD hydrates a lone HF 14 kJ/mol (43%) too weakly, and a water 4 kJ/mol (16%) too strongly, which by itself makes the side with HF too high.", "smiles": "F + [F][Ge]([F])([GeH3])[GeH3] >> [F][Ge]([F])([F])[GeH3] + [GeH4]", "free_energy_at_25_C_kJ_per_mol": {"ωB97M-V": -44.2, "PBE0-D3(BJ)": -29.9, "r²SCAN-D4": -44.1, "LC-ωPBE-D3(BJ)": -38.8, "CCSD(T)": -35.2, "ωB97M-V in C-PCM": -40.9}, "energy_without_thermal_terms_by_ωB97M-V_kJ_per_mol": -35.2}, "other_saddles_or_held_points": {"about": "These are the structures' own B3LYP-D4 energies, with no thermal terms, above the reactants' complex. None is on the paths above.", "list": [{"between": ["intermediate 1", "an adduct"], "is_a_saddle": true, "energy_kJ_per_mol": 59.9, "changing_bonds_ang": ["Ge–O 3.01"]}, {"between": ["intermediate 2", "an adduct"], "is_a_saddle": true, "energy_kJ_per_mol": 123.2, "changing_bonds_ang": ["Ge–Ge 3.60"]}, {"between": ["the products' complex", "an adduct"], "is_a_saddle": true, "energy_kJ_per_mol": 132.7, "changing_bonds_ang": ["Ge–Ge 3.21", "Ge–H 2.33"]}, {"between": ["intermediate 3", "an adduct"], "is_a_saddle": true, "energy_kJ_per_mol": 136.7, "changing_bonds_ang": ["Ge–Ge 3.48"]}, {"between": ["the products' complex", "an intermediate with the bond broken and a new group on the centre"], "is_a_saddle": false, "energy_kJ_per_mol": 138.0, "changing_bonds_ang": ["Ge–F 3.37"]}]}, "starts_in_the_search": 7259, "doubts": ["Some of these results are doubtful; see the notes after them."], "series": ["Ge–GeH₃, with F or GeH₃ on the centre, in which what changes is the number of GeH₃ groups on the centre", "Ge(GeH₃)–GeH₃, with H or F on the centre, in which what changes is the number of F groups on the centre", "Ge(GeH₃)–GeH₃, with OH or F on the centre, in which what changes is the number of F groups on the centre", "MF₂ with two M′H₃ groups, one of which leaves, in which what changes is the elements M and M′", "Ge(GeH₃)F₂–GeH₃ with each etchant"], "structures_ang": {"the separate cluster": ["F -1.348 -1.627 0.920", "Ge -0.635 -0.184 0.097", "F -2.189 0.603 -0.383", "Ge 0.339 1.225 1.854", "Ge 0.407 -1.009 -1.967", "H 1.522 0.460 2.466", "H 0.814 2.527 1.192", "H -0.747 1.502 2.905", "H 0.814 0.211 -2.806", "H 1.641 -1.832 -1.566", "H -0.620 -1.877 -2.711"], "the reactants' complex": ["F 1.742 0.228 3.040", "Ge 1.080 -0.053 1.349", "F -0.634 0.281 1.856", "Ge 1.371 -2.465 1.071", "Ge 1.934 1.888 0.128", "F -0.008 -0.421 -0.899", "F 1.291 -1.139 -2.739", "O -2.439 -1.606 -0.532", "O -3.025 1.031 0.580", "O -1.518 1.643 -1.693", "H 2.236 -2.704 -0.175", "H 2.076 -3.021 2.322", "H -0.013 -3.108 0.904", "H 0.764 2.847 -0.139", "H 2.552 1.406 -1.192", "H 3.001 2.580 0.995", "H 0.745 -0.839 -1.951", "H -1.523 -1.289 -0.690", "H -2.866 -0.818 -0.141", "H -2.261 0.826 1.151", "H -2.598 1.366 -0.242", "H -0.904 0.914 -1.437", "H -1.001 2.453 -1.568"], "held point 1": ["F 2.181 0.014 1.465", "Ge 1.184 -0.869 0.224", "F -0.288 -1.035 1.272", "Ge 2.140 -3.125 0.074", "Ge 0.768 0.773 -1.556", "F -1.219 -1.912 -1.891", "F -3.090 -0.648 -1.452", "O 1.048 2.550 2.199", "O -2.577 0.505 0.863", "O -1.312 2.918 0.756", "H 1.200 -3.976 -0.790", "H 2.247 -3.683 1.502", "H 3.524 -2.995 -0.579", "H -0.716 1.141 -1.600", "H 1.225 0.119 -2.868", "H 1.635 2.001 -1.233", "H -2.092 -1.320 -1.691", "H 0.224 2.637 1.665", "H -1.065 3.072 -0.168", "H -2.821 0.120 -0.019", "H -1.814 -0.036 1.140", "H 1.426 1.691 1.944", "H -1.807 2.057 0.741"], "intermediate 1": ["F 1.291 -1.369 -1.130", "Ge 0.676 -0.835 0.668", "F 0.168 0.022 2.358", "Ge 2.214 -2.345 1.815", "Ge -1.666 -1.048 -0.008", "F -1.615 3.102 -0.570", "F 1.490 0.769 0.292", "O 0.065 -0.073 -3.109", "O -1.502 2.160 2.106", "O 0.321 2.196 -1.662", "H 2.713 -3.448 0.864", "H 1.491 -2.984 3.015", "H 3.414 -1.524 2.326", "H -1.799 -2.213 -1.007", "H -2.156 0.247 -0.675", "H -2.527 -1.340 1.235", "H -0.802 2.701 -1.067", "H 0.513 -0.623 -2.419", "H -0.840 -0.419 -3.152", "H -0.891 1.393 2.158", "H -1.511 2.424 1.167", "H 0.832 1.773 -0.936", "H 0.122 1.433 -2.271"], "saddle 1": ["F 0.570 -3.872 -1.986", "Ge 0.739 -2.115 -1.737", "F 1.378 -1.708 -3.360", "Ge -1.392 -0.954 -1.354", "Ge 1.468 1.460 -0.879", "F 2.299 -2.125 -0.903", "F 0.178 -2.821 0.819", "O -1.025 0.590 2.907", "O -1.714 2.344 0.912", "O 0.971 -0.744 1.693", "H -1.454 -0.537 0.106", "H -1.349 0.208 -2.347", "H -2.428 -2.024 -1.732", "H 2.697 2.440 -0.579", "H 0.366 2.631 -0.804", "H 1.607 1.546 -2.468", "H 0.514 -1.914 1.231", "H -1.282 1.268 2.233", "H -0.718 1.097 3.673", "H -0.951 2.407 0.301", "H -1.873 3.257 1.198", "H 0.243 -0.264 2.180", "H 1.156 -0.172 0.897"], "intermediate 2": ["F -2.910 -2.531 -0.732", "Ge -2.569 -0.702 -0.687", "F -4.248 -0.405 -1.223", "Ge -0.542 -0.781 -2.046", "Ge 3.090 -0.645 0.709", "F -2.467 1.227 -0.427", "F -2.583 -0.805 1.117", "O 1.649 2.065 -0.620", "O -0.218 -0.010 2.353", "O -0.425 2.042 0.848", "H -0.285 0.618 -2.618", "H 0.583 -1.219 -1.101", "H -0.787 -1.814 -3.153", "H 3.423 -1.973 -0.118", "H 1.989 -1.381 1.628", "H 4.268 -0.852 1.772", "H 0.560 -0.534 2.064", "H -0.285 1.246 1.492", "H 2.180 1.285 -0.272", "H -1.001 -0.495 2.023", "H 1.406 1.811 -1.526", "H 0.402 2.068 0.219", "H -1.233 1.786 0.299"], "saddle 2": ["F -1.207 3.793 2.022", "Ge -0.748 2.508 0.864", "F -2.263 1.828 0.151", "Ge 1.501 1.719 0.344", "Ge 1.067 -2.066 -2.123", "F -0.779 3.790 -0.495", "F -1.026 1.275 2.307", "O -1.058 -1.285 1.608", "O -2.218 -0.802 -0.791", "O 1.206 -2.053 1.037", "H 2.358 2.960 0.059", "H 1.371 0.833 -0.902", "H 2.040 0.925 1.541", "H -0.232 -1.321 -2.684", "H 2.105 -1.285 -3.037", "H 0.930 -3.352 -3.048", "H -1.517 -1.201 0.728", "H -1.512 -0.927 -1.454", "H 0.206 -1.690 1.317", "H -2.262 0.163 -0.642", "H -1.027 -0.356 1.947", "H 1.218 -2.094 -0.038", "H 1.849 -1.363 1.286"], "the products' complex": ["F 0.932 0.217 -1.805", "Ge 0.955 -1.541 -1.405", "F 0.644 -2.428 -2.931", "Ge 1.180 -2.563 0.801", "Ge 1.636 1.623 1.173", "F 2.772 -1.537 -1.833", "F -0.948 -1.397 -1.236", "O -2.271 -0.532 0.927", "O -2.595 2.127 0.358", "O -1.038 2.219 -1.968", "H 0.422 -1.688 1.804", "H 2.671 -2.661 1.148", "H 0.539 -3.956 0.698", "H 2.017 2.215 2.544", "H 2.564 0.438 0.861", "H 1.798 2.708 0.094", "H -1.771 -0.865 0.146", "H -1.651 -0.630 1.667", "H 0.180 1.141 1.215", "H -2.516 1.171 0.602", "H -3.534 2.256 0.155", "H -1.585 2.193 -1.151", "H -0.400 1.490 -1.865"], "saddle 3": ["F -1.086 2.553 2.330", "Ge -1.255 1.302 1.041", "F -1.693 -0.004 2.160", "Ge 0.456 1.759 -0.652", "Ge 1.864 0.090 2.468", "F -2.903 1.792 0.545", "F 1.122 -2.194 -2.412", "O -0.793 -0.845 -3.074", "O -1.759 -0.626 -0.556", "O 0.272 -2.132 0.307", "H 1.429 2.716 0.041", "H -0.322 2.434 -1.794", "H 1.079 0.432 -1.062", "H 1.770 -0.542 3.936", "H 2.008 1.597 2.982", "H 3.442 -0.145 2.320", "H 0.345 -1.620 -2.717", "H -1.252 -0.674 -2.209", "H -0.513 0.027 -3.397", "H -2.632 -1.007 -0.373", "H -1.090 -1.283 -0.207", "H 0.739 -1.451 0.854", "H 0.769 -2.179 -0.532"], "intermediate 3": ["F 3.378 1.581 -0.710", "Ge 1.614 1.500 -0.174", "F 1.088 1.729 -1.864", "Ge 1.743 -0.595 1.079", "Ge 0.272 -2.151 -2.320", "F 1.768 3.105 0.597", "F -2.635 -0.848 1.404", "O -0.451 1.828 0.199", "O -1.213 1.200 2.687", "O -1.917 -0.204 -0.843", "H 0.328 -1.136 1.277", "H 2.630 -1.534 0.256", "H 2.408 -0.217 2.411", "H -0.013 -2.875 -3.717", "H 1.686 -1.551 -2.755", "H 0.880 -3.446 -1.609", "H -2.359 -0.624 0.463", "H -1.005 1.158 -0.280", "H -0.693 1.699 1.161", "H -1.776 0.449 2.407", "H -1.822 1.828 3.106", "H -2.644 -0.055 -1.471", "H -1.265 -0.841 -1.307"], "saddle 4": ["F 3.392 1.651 -0.811", "Ge 1.646 1.524 -0.225", "F 1.076 1.690 -1.909", "Ge 1.847 -0.526 1.094", "Ge 0.085 -2.117 -2.208", "F 1.774 3.152 0.504", "F -2.528 -0.869 1.360", "O -0.412 1.799 0.181", "O -1.187 1.073 2.633", "O -1.908 -0.199 -0.808", "H 0.524 -1.285 0.988", "H 3.029 -1.313 0.518", "H 2.126 -0.055 2.528", "H -0.057 -2.471 -3.741", "H 1.591 -1.645 -2.193", "H 0.273 -3.574 -1.628", "H -2.258 -0.577 0.296", "H -0.973 1.132 -0.302", "H -0.647 1.650 1.143", "H -1.736 0.332 2.277", "H -1.814 1.673 3.063", "H -2.679 -0.068 -1.384", "H -1.164 -0.977 -1.378"]}, "notes_on_the_results": {"doubts": ["For saddle 1: the surface is so flat that the vibrations don't confirm it as a saddle.", "The structures' own method gives a barrier 31 kJ/mol higher, so ωB97M-V's own saddle may lie elsewhere."]}, "run_times": ["search by a learned potential (OrbMol-v2) plus a model of solvation, 3 runs (11 to 23 atoms): 63 to 1,173 s each on 16 vCPUs (AMD EPYC).", "convergence of saddles, with the descents to their ends, by B3LYP-D4 in C-PCM water, in PySCF, 9 runs (23 atoms): 332 to 2,961 s each on 8 vCPUs (AMD EPYC).", "relaxation of the lowest candidates by B3LYP-D4 in C-PCM water, in PySCF, 6 runs (23 atoms): 46 to 751 s each on 8 vCPUs (AMD EPYC, Intel Xeon).", "vibrations by B3LYP-D4 in C-PCM water, in PySCF, 11 runs (11 to 23 atoms): 109 to 1,155 s each on 16 vCPUs (AMD EPYC).", "def2-TZVPD single points in PySCF, in four functionals in SMD water, and in ωB97M-V also in C-PCM and a vacuum, 17 runs (2 to 23 atoms): 11 to 1,109 s each on 4 vCPUs (AMD EPYC, Intel Xeon).", "relaxation of the lowest candidates by B3LYP-D4 in C-PCM water, in PySCF, 5 runs (2 to 12 atoms): 12 to 253 s each on 4 vCPUs (AMD EPYC).", "vibrations by B3LYP-D4 in C-PCM water, in PySCF, 4 runs (2 to 12 atoms): 7 to 189 s each on 4 vCPUs (AMD EPYC).", "search by a learned potential (OrbMol-v2) plus a model of solvation, 3 runs (2 to 8 atoms): 11 to 23 s each on 4 vCPUs (AMD EPYC)."]}